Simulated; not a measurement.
{"step": "SiN* → N* + Si*", "face": "CoAl(110)", "about": "Part of a survey of atoms and small clusters of C, B, Si and P, some with N or O, which a precursor or co-reactant might leave in the thermal atomic layer deposition of CoAl on itself. The slab was cut from the crystal at rev-vdW-DF2's lattice (a = 2.839 Å), and is 6.2 Å thick, with its lowest 50% of atoms held and Al and Co outermost. It's the face that NiAl and RhAl have lowest in rev-vdW-DF2, and its surface energy is 5% above that of CoAl's own lowest, (210), at the middle of the film's range of chemical potentials. In rev-vdW-DF2's tests of this slab with Cl, CO and an adatom, a finer k-mesh than the energies' moved an energy of adsorption by up to 0.02 eV (0.8%), a wider cell (where the site was the same) by 0.006 eV (0.3%), and more held layers by 0.04 eV (1.9%), where the percentages are of those energies' mean size. The clean slab has no moment in rev-vdW-DF2, but r²SCAN+rVV10 has a magnetic state that is 41 meV an atom lower, which isn't used.", "method": "Plane-wave PAW DFT in our DFT code. rev-vdW-DF2 made the structures and vibrations, from starts that learned potentials proposed, and r²SCAN+rVV10, optB88-vdW and RPBE are single points on those structures. optB88-vdW is close kin to rev-vdW-DF2, so their agreement shows little, and RPBE has no dispersion, so it binds large fragments too weakly. A star marks what is adsorbed. Each fragment is alone in its cell on a clean face, where a film that grows is crowded and rough. Energies are electronic, with no zero-point energy unless they say so. The slab is Al32Co32, with its lowest 32 atoms held, in a cell of 0.91 nm² by 22.5 Å, with a dipole correction. Its k-mesh is 2×2 shifted for structures and 3×3 shifted for energies, which are extrapolated from a Gaussian smearing of 0.2 eV. Each energy had a search for lower electronic states. rev-vdW-DF2's also tested for a magnet, and the other methods have spin only where it found one. Wavenumbers are with the slab held still, so by the reduced mass the stretch of a bond to one of its atoms is too low, by up to about half where that atom is much the lighter. Reactants and products are each at their lowest found, and apart, from runs that aren't among those timed here. Atoms count as bonded within 1.22 times the sum of their covalent radii plus 0.1 Å, and hollows of different stacking aren't told apart.", "search": "The learned potential PET-MAD began 18 scans and 40 guesses with the bonds half made, and refined the lowest, which it also tried at 24 other places. Another learned potential climbed from 32 copies of the lowest tops. DFT tried 1 of the lowest paths, and a lower one may exist. Moves between sites and conformers are taken to be faster than the step. One calculator jumped between all these structures, which is the likely cause of any warning on its trajectory's energy.", "known_errors": ["Against 15 barriers of small molecules on Ru, Rh, Ir and NiAl, derived from measurements (three are those of functionals that match molecular beams, one of them RPBE), the mean absolute error was 0.41 eV (46% of the mean size) in rev-vdW-DF2, 0.50 (55%) in r²SCAN+rVV10, 0.35 (39%) in optB88-vdW and 0.16 (18%) in RPBE. On average rev-vdW-DF2 put the 7 from the gas 0.56 eV (77%) too low, the 5 splittings on the surface 0.29 eV (31%) too low and the 3 recombinations 0.28 eV (22%) too high. In rev-vdW-DF2, 29 differences between them of over 0.2 eV (0.87 on average) were 58% off, and 86% had the right sign. So rev-vdW-DF2 missed our pass mark (0.2 eV and 25%, with differences under 50% off and 85% right in sign). RPBE met it. Trends between faces are barely tested. No measured case had a halogen, a precursor or a large ligand, or was on Mo or a silicide.", "No measured case had B, Si, P, a bare cluster or a C–C scission, and the error in an energy of formation grows with each atom.", "A random 162 steps were searched again on PET-MAD alone, about three times as hard and from another seed. In rev-vdW-DF2 its top was over 0.1 eV lower (about 14% of a typical barrier) in 24, and that much higher in 11. Only 10 of the lower ones were converged saddles that lead to the products, and those were at most 0.5 eV lower.", "As a test of the program alone, VASP made r²SCAN+rVV10 single points on the same structures for 1099 steps of smaller fragments without spin. Its barriers differed from our DFT code's by a mean 0.004 eV (0.6% of their mean size), and by at most 0.03."], "outcome": "The top is a saddle that was converged on DFT's forces, with a negative curvature along its mode. DFT relaxations from its two sides gave the structures before and after it. Those could stop at 0.05 eV/Å, so either may be a shelf and no true minimum.", "top_above_the_reactants_eV": {"rev-vdW-DF2": 0.75, "r²SCAN+rVV10": 0.7, "optB88-vdW": 0.75, "RPBE": 0.78, "range": "0.08 eV, 11% of their mean size (0.05 eV without RPBE)"}, "reaction_energy_eV": {"rev-vdW-DF2": -0.17, "r²SCAN+rVV10": -0.32, "optB88-vdW": -0.07, "RPBE": -0.05, "range": "0.27 eV, 177% of their mean size (0.25 eV without RPBE)", "signs": "agree"}, "rates": {"about": "By transition-state theory, at kT/h over the highest in free energy of the top and the two sides, with no tunnelling, diffusion or count of equivalent paths. Where two fragments meet, a constant is per site, and is to be multiplied by both coverages. The adsorbate's atoms vibrate harmonically on a rigid slab, with imaginary modes and those under 50 cm⁻¹ raised to that, which understates the entropy of what is loosely bound.", "°C": [200, 300, 400], "forward": {"rev-vdW-DF2_zero_point_change_to_the_top_eV": -0.03, "rev-vdW-DF2_prefactor_over_the_top_at_300_°C_per_s": "3.4e+12", "log10_rate_constant_per_s": {"rev-vdW-DF2": [4.9, 6.3, 7.2], "r²SCAN+rVV10": [5.4, 6.7, 7.6], "optB88-vdW": [4.9, 6.2, 7.2], "RPBE": [4.6, 6.0, 7.0], "range": [0.8, 0.7, 0.6], "range_without_RPBE": [0.5, 0.5, 0.4]}}, "backward": {"rev-vdW-DF2_zero_point_change_to_the_top_eV": -0.03, "rev-vdW-DF2_prefactor_over_the_top_at_300_°C_per_s": "8.6e+12", "log10_rate_constant_per_s": {"rev-vdW-DF2": [3.5, 5.2, 6.4], "r²SCAN+rVV10": [2.5, 4.3, 5.6], "optB88-vdW": [4.5, 6.0, 7.1], "RPBE": [4.4, 5.9, 7.0], "range": [2.0, 1.7, 1.5], "range_without_RPBE": [2.0, 1.7, 1.5]}}}, "in_rev-vdW-DF2": {"apart": {"SiN*": "N to 1 Al and 2 Co; Si to 1 Al and 2 Co", "N*": "N to 3 Al and 2 Co", "Si*": "Si to 2 Al and 2 Co"}, "along_the_path": {"before": {"eV_against_the_top_on_the_structures_mesh": -0.71, "parting_N1–Si2_Å": 1.75, "bonded": "N to 2 Al and 1 Co; Si to 2 Al and 2 Co"}, "top": {"eV_against_the_top_on_the_structures_mesh": 0.0, "parting_N1–Si2_Å": 2.46, "bonded": "N to 2 Al and 2 Co; Si to 2 Al and 2 Co"}, "after": {"eV_against_the_top_on_the_structures_mesh": -0.12, "parting_N1–Si2_Å": 3.09, "bonded": "N to 2 Al and 3 Co; Si to 2 Al and 2 Co"}}, "at_the_top": {"bonds_to_the_slab_Å": {"N1–Al(s)": [1.84, 1.84], "N1–Co(s)": [2.07, 2.09], "Si2–Co(s)": [2.25, 2.29], "Si2–Al(s)": [2.63, 2.75]}, "bader_charge_e": -1.54, "bader_charges_e": {"N1": -1.77, "Si2": 0.24}, "work_function_eV": {"clean": 5.0, "with_it": 5.01}, "d_band_centre_of_the_bonded_atoms_when_clean_eV": -0.72, "largest_move_of_a_slab_atom_Å": 0.32, "wavenumbers_cm-1": "102i 184 226 292 326 696", "structure_Å": "N1 0.00 0.00 0.73; Si2 0.72 -2.17 1.63; Al(s) 1.01 1.41 0.12; Al(s) -1.07 -1.27 -0.07; Co(s) -1.48 1.15 -0.16; Co(s) 1.57 -1.05 -0.17; Al(s) 2.51 -3.42 -0.05; Co(s) 0.03 -3.42 -0.09"}}, "run_times": ["a search for a fragment's poses with the learned potential PET-MAD (66 atoms): 197 s on 16 vCPUs (Intel Xeon).", "a search for a step's saddles with the learned potential PET-MAD (66 atoms): 707 s on 16 vCPUs (Intel Xeon).", "rev-vdW-DF2 search for a saddle and its ends in our DFT code, with the learned potential PET-MAD choosing the steps (66 atoms): 201 s on 16 vCPUs (AMD EPYC).", "rev-vdW-DF2 relaxation of a slab in our DFT code (64 atoms): 17 s on 16 vCPUs (AMD EPYC).", "rev-vdW-DF2 single point on a slab in our DFT code, with a search for lower electronic states, 3 runs (64 to 66 atoms): 11 to 416 s each on 16 vCPUs (AMD EPYC).", "r²SCAN+rVV10 single point on a slab in our DFT code, with a search for lower electronic states, 2 runs (64 to 66 atoms): 62 to 73 s each on 16 vCPUs (AMD EPYC).", "optB88-vdW single point on a slab in our DFT code, with a search for lower electronic states, 2 runs (64 to 66 atoms): 23 to 36 s each on 16 vCPUs (AMD EPYC, Intel Xeon).", "RPBE single point on a slab in our DFT code, with a search for lower electronic states, 2 runs (64 to 66 atoms): 15 to 18 s each on 16 vCPUs (AMD EPYC).", "searches for saddles and their ends with a learned potential, and not DFT (66 atoms): 10 s on one shared H100.", "rev-vdW-DF2 force constants of an adsorbate by finite differences in our DFT code (66 atoms): 99 s on 16 vCPUs (AMD EPYC)."]}